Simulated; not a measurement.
{"formula": "Ca3Ti2O7", "space_group": "Imm2", "property": "Raman spectrum", "method": {"name": "harmonic modes at Γ, from force constants, Born charges and Raman tensors by perturbation theory in r²SCAN, with Placzek's formula for a powder's areas at 532 nm and 300 K, off resonance", "program": "The DFT code, with our own scripts for the modes, their symmetries and their areas", "known_error": "In our tests on 40 insulators, half of 110 measured Raman lines were met within 1.4%, and nine in ten within 7%; the line of largest area was the one that is measured strongest in 8 of 10 crystals (whose spectra we took from memory), and no efficiency was set against a measured one."}, "notes": ["Strongest means of largest area. Widths aren't calculated, and a narrow line may stand taller.", "Only a few kinds of bond are examined in naming a mode's motion, so it may also stretch others.", "Stability away from Γ wasn't calculated.", "The remaining notes are on the crystal's structure and ground state.", "The gap in r²SCAN is typically 20 to 30% too narrow, by our tests."], "caution": "Some of these results are doubtful; see the notes after them.", "structure": {"cell": {"a": 3.84, "b": 19.425, "c": 3.882}, "sites": [["Ca", "2a", 0, 0, 0], ["Ca", "4d", 0, 0.1851, 0.0416], ["Ti", "4d", 0, 0.3991, 0.0499], ["O", "2b", 0, 0.5, 0.0966], ["O", "4d", 0, 0.0986, 0.5791], ["O", "4d", 0, 0.3004, 0.0902], ["O", "4d", 0, 0.4007, 0.5739]], "relaxed_in": "r²SCAN", "starting_structure": "a calculated one from the Alexandria database"}, "values": {"lines_allowed_by_symmetry": 33, "strongest_line_cm-1": 680, "strongest_line_percent_of_area": 12, "strongest_line_efficiency_1e-9_per_cm_per_sr": 230, "total_efficiency_1e-9_per_cm_per_sr": 1900, "lines": [{"frequency_cm-1": 87, "symmetry": "A2", "area_percent_of_strongest": 19, "kinetic_energy_and_motion": "Ca 60%, Ti 26%"}, {"frequency_cm-1": 93, "symmetry": "B2", "area_percent_of_strongest": 11, "kinetic_energy_and_motion": "Ca 60%, Ti 21%, O 18%"}, {"frequency_cm-1": 94, "symmetry": "B1", "area_percent_of_strongest": 23, "kinetic_energy_and_motion": "O 60%, Ca 40%"}, {"frequency_cm-1": 101, "symmetry": "B1", "area_percent_of_strongest": 23, "kinetic_energy_and_motion": "Ca 89%"}, {"frequency_cm-1": 103, "symmetry": "A1", "area_percent_of_strongest": 39, "kinetic_energy_and_motion": "Ca 74%, O 25%"}, {"frequency_cm-1": 123, "symmetry": "A1", "area_percent_of_strongest": 87, "kinetic_energy_and_motion": "Ca 67%, O 32%"}, {"frequency_cm-1": 147, "symmetry": "A2", "area_percent_of_strongest": 11, "kinetic_energy_and_motion": "O 69%, Ca 19%"}, {"frequency_cm-1": 147, "symmetry": "B2", "area_percent_of_strongest": 9, "kinetic_energy_and_motion": "O 56%, Ca 31%"}, {"frequency_cm-1": 194, "symmetry": "B2", "area_percent_of_strongest": 6, "kinetic_energy_and_motion": "Ca 67%, O 23%"}, {"frequency_cm-1": 204, "symmetry": "B1", "area_percent_of_strongest": 10, "kinetic_energy_and_motion": "O 78%, Ca 17%"}, {"frequency_cm-1": 210, "symmetry": "A1", "area_percent_of_strongest": 18, "kinetic_energy_and_motion": "O 89%"}, {"frequency_cm-1": 220, "symmetry": "A2", "area_percent_of_strongest": 1, "kinetic_energy_and_motion": "Ti 49%, O 48%"}, {"frequency_cm-1": 230, "symmetry": "B2", "area_percent_of_strongest": 10, "kinetic_energy_and_motion": "O 63%, Ca 31%"}, {"frequency_cm-1": 232, "symmetry": "B1", "area_percent_of_strongest": 21, "kinetic_energy_and_motion": "Ti 64%, O 19%, Ca 17%"}, {"frequency_cm-1": 235, "symmetry": "A1", "area_percent_of_strongest": 21, "kinetic_energy_and_motion": "Ti 50%, O 47%"}, {"frequency_cm-1": 259, "symmetry": "A1", "area_percent_of_strongest": 11, "kinetic_energy_and_motion": "O 91%"}, {"frequency_cm-1": 264, "symmetry": "A2", "area_percent_of_strongest": 5, "kinetic_energy_and_motion": "O 71%, Ca 19%"}, {"frequency_cm-1": 265, "symmetry": "B2", "area_percent_of_strongest": 16, "kinetic_energy_and_motion": "O 88%"}, {"frequency_cm-1": 270, "symmetry": "B2", "area_percent_of_strongest": 23, "kinetic_energy_and_motion": "O 51%, Ca 34%, Ti 16%"}, {"frequency_cm-1": 272, "symmetry": "A1", "area_percent_of_strongest": 56, "kinetic_energy_and_motion": "Ca 51%, Ti 27%, O 22%"}, {"frequency_cm-1": 292, "symmetry": "B2", "area_percent_of_strongest": 18, "kinetic_energy_and_motion": "O 49%, Ti 34%, Ca 17%"}, {"frequency_cm-1": 293, "symmetry": "A1", "area_percent_of_strongest": 40, "kinetic_energy_and_motion": "Ca 44%, O 34%, Ti 22%"}, {"frequency_cm-1": 294, "symmetry": "B1", "area_percent_of_strongest": 20, "kinetic_energy_and_motion": "O 99%"}, {"frequency_cm-1": 305, "symmetry": "A1", "area_percent_of_strongest": 71, "kinetic_energy_and_motion": "O 80%"}, {"frequency_cm-1": 329, "symmetry": "B2", "area_percent_of_strongest": 29, "kinetic_energy_and_motion": "Ti 63%, O 30%; stretches Ti–O"}, {"frequency_cm-1": 501, "symmetry": "A1", "area_percent_of_strongest": 10, "kinetic_energy_and_motion": "O 72%, Ti 26%"}, {"frequency_cm-1": 543, "symmetry": "B2", "area_percent_of_strongest": 4, "kinetic_energy_and_motion": "O 97%; stretches Ti–O"}, {"frequency_cm-1": 588, "symmetry": "A2", "area_percent_of_strongest": "<1", "kinetic_energy_and_motion": "O 99%; stretches Ti–O"}, {"frequency_cm-1": 600, "symmetry": "B1", "area_percent_of_strongest": 21, "kinetic_energy_and_motion": "O 99%; stretches Ti–O"}, {"frequency_cm-1": 611, "symmetry": "B2", "area_percent_of_strongest": 4, "kinetic_energy_and_motion": "O 97%; stretches Ti–O"}, {"frequency_cm-1": 620, "symmetry": "A1", "area_percent_of_strongest": 91, "kinetic_energy_and_motion": "O 97%; stretches Ti–O"}, {"frequency_cm-1": 680, "symmetry": "A1", "area_percent_of_strongest": 100, "kinetic_energy_and_motion": "O 79%, Ti 20%; stretches Ti–O"}, {"frequency_cm-1": 746, "symmetry": "B2", "area_percent_of_strongest": 2, "kinetic_energy_and_motion": "O 95%; stretches Ti–O"}], "optical_modes_by_where_symmetry_allows_them": {"Raman": "5A2", "Raman and infrared": "11A1 + 6B1 + 11B2"}, "mean_electronic_permittivity": 4.81}, "ground_state": {"method": "r²SCAN", "program": "dft", "energy_above_hull_meV_per_atom": 45, "magnetic_order": "none"}, "notes_on_the_results": {"notes": ["The line at 620 cm⁻¹ is 91% as strong as the strongest, so a small error could make them change places.", "In the vibration at 680 cm⁻¹, with the largest move of an atom taken as 0.1 Å, the first-order changes of length include −0.03 to +0.13 Å for Ti–O (1.85 to 2.03 Å long, and changing most at 1.92) and −0.09 to +0.01 Å for Ca–O (2.25 to 2.68 Å long, and changing most at 2.25).", "For the three strongest lines, the sites with at least 15% of the kinetic energy are: O3 (75%) and Ti (20%) in the A1 line at 680 cm⁻¹; O4 (82%) in the A1 line at 620 cm⁻¹; Ca1 (65%) and O3 (15%) in the A1 line at 123 cm⁻¹. An element's sites are numbered in the structure's order.", "Polar modes are given at their transverse frequencies, with only the Raman area that is scattered within about 15 cm⁻¹ of those. Their longitudinal and oblique waves scatter at other frequencies, up to 825 cm⁻¹, and are left out of the lines, the total and the shares.", "The remaining notes are on the crystal's structure and ground state.", "Another structure of this formula, one from the Materials Project in space group Cmc2_1, lies 35 meV per atom below the crystal."]}, "run_times": {"this_property": ["r²SCAN DFPT Γ-point phonons, permittivity and Born charges with their ground state (12 atoms, 60 k-points, further k-points of its own for the field's response): 32 s on 16 vCPUs (Intel Xeon).", "r²SCAN DFPT Γ-point phonons with their ground state (12 atoms, 240 k-points): 40 s on 16 vCPUs (Intel Xeon).", "r²SCAN DFPT Raman tensors and χ⁽²⁾ with their ground state (12 atoms, 4×4×4 k-mesh, 8×8×8 k-mesh for the density and further k-points of its own for the field's response): 5.2 min on 16 vCPUs (Intel Xeon).", "Together these used 1.7 vCPU-hours."]}}